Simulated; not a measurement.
{"formula": "MgHfPtCu", "space_group": "F-43m", "property": "Bader charges", "method": {"name": "r²SCAN, with Bader's analysis of the density", "program": "our DFT code", "known_error": "In our tests on over 100 crystals, our DFT code's and VASP's mean charges of an element differed by 0.01 e in the median, and by about 0.3 e at most, in perchlorates, where our DFT code's match a calculation with all the electrons."}, "notes": ["A Bader charge is not an oxidation state: in a salt it's usually smaller, and in an alloy it also counts how the atoms share the space.", "Our own script averages the atoms' charges, and gives any maximum of the density on a bond between two like atoms of a non-metal or metalloid to those atoms.", "Electrons between the atoms, as in an electride, count as an atom's unless the density has a maximum there.", "The values leave out spin–orbit coupling."], "values": {"mean_charges_e": {"Mg": 1.6, "Hf": 1.69, "Pt": -2.41, "Cu": -0.87}, "mean_basin_volumes_Å3": {"Mg": 5.4, "Hf": 13.7, "Pt": 28.5, "Cu": 17.9}}, "structure": {"cell": {"a": 6.4}, "sites": [["Mg", "4a", 0, 0, 0], ["Hf", "4b", 0.5, 0.5, 0.5], ["Pt", "4c", 0.25, 0.25, 0.25], ["Cu", "4d", 0.75, 0.75, 0.75]], "relaxed_in": "r²SCAN", "starting_structure": "a calculated one from the Alexandria database"}, "ground_state": {"method": "r²SCAN", "program": "our DFT code", "energy_above_hull_meV_per_atom": 33, "magnetic_order": "none"}, "run_times": {"this_property": ["Our DFT code, r²SCAN single point with Bader charges (4 atoms, 15×15×15 k-mesh): 21 s on 4 vCPUs (AMD EPYC)."]}}